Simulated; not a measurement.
{"formula": "Ag2ZnSiO4", "space_group": "I-4", "property": "spin–orbit splittings at the band edges", "method": {"name": "r²SCAN with spin–orbit coupling", "program": "dft", "known_error": "In our tests on 11 semiconductors with no atom heavier than tellurium, r²SCAN's split-off energies were typically 5% under the measured ones (in Carrier and Wei, arXiv:cond-mat/0403409), while its gaps are usually too narrow, and its spin splittings have had only one test against measurement (Sakano et al., arXiv:1205.3005)."}, "notes": ["The bands, and so the gap, were made self-consistent with spin–orbit coupling, with no atom moved.", "Coordinates of k are in the reciprocal axes of the conventional cell.", "The remaining notes are on the crystal's structure and ground state.", "r²SCAN puts Cu's and Ag's filled d levels too high, so such a compound's gap is typically 0.8 to 1.5 eV too narrow, and can close."], "values": {"r²SCAN_gap_without_the_coupling_eV": 0.89, "r²SCAN_gap_with_the_coupling_eV": 0.85, "valence_top_at": "near k = (0.57, 0.08, 0)", "conduction_bottom_at": "Γ", "valence_spin_splitting_meV": 28, "conduction_spin_splitting_meV": 0, "conduction_spin_splitting_coefficient_α_eV_Å": "under 0.05"}, "structure": {"cell": {"a": 4.996, "c": 8.273}, "sites": [["Ag", "2a", 0, 0, 0], ["Ag", "2c", 0, 0.5, 0.25], ["Zn", "2b", 0, 0, 0.5], ["Si", "2d", 0, 0.5, 0.75], ["O", "8g", 0.152, 0.2773, 0.6376]], "relaxed_in": "r²SCAN", "starting_structure": "a calculated one from the Alexandria database"}, "ground_state": {"method": "r²SCAN", "program": "dft", "energy_above_hull_meV_per_atom": 13, "magnetic_order": "none"}, "notes_on_the_results": {"notes": ["Without the coupling, neither edge is a threefold level that lies clear of the other bands, so no split-off energy is given.", "Spins at the valence edge: the band's two branches lie 28 meV apart. The edge is a valley away from the k-points at which time reversal makes them meet, so it has no linear coefficient. Of such points the band comes nearest to the edge at the zone-boundary point k = (0.5, 0, 0.5), 64 meV lower, near which its branches part by 2αk, with α of 0.28 eV Å roughly along [3 −2 1], 0.06 roughly along [2 −1 −3], and next to nothing at right angles to both.", "Spins at the conduction edge: the band's two branches lie within 1 meV of each other. Near Γ they have no splitting that is linear in k, or one with a coefficient under 0.05 eV Å."]}, "run_times": {"this_property": ["r²SCAN+SOC single point with band energies (8 atoms, 144 k-points, with a search for the band edges over many further k-points): 35 s on 16 vCPUs (AMD EPYC)."]}}